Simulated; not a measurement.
{"formula": "MgCuP", "space_group": "Pnma", "property": "point defect", "of": {"defect": "Cu on Mg's site"}, "method": {"name": "HSE06 supercell at one k-point, with the atoms held where r²SCAN left them after a search in PBEsol, and corrected for its size", "program": "VASP 6.6.1, with our DFT code for the band gap and the permittivities, and pydefect 0.10.1 for the correction", "known_error": "This sort of defect wasn't checked systematically, but donors' levels deeper than 0.1 eV were 0.3 eV from measured ones on average, and anion vacancies' 0.5 eV."}, "notes": ["Charges from +1 to −3 were calculated, in a supercell of 48 atoms whose images lie 9.6 Å apart. There, at one mean-value k-point, away from Γ, VASP relaxed 13 defect structures with PBEsol, and then, with r²SCAN, the best at each charge that the defect held. A relaxation stops, often at its first step in the second functional, once it is predicted to gain under 4 meV more in the first or 8 meV in the second, and that gain is counted. One that runs out of steps may have up to 50 meV left. The size correction (after Kumagai and Oba) uses a static permittivity of 20 to 23 by axis.", "Where Cu has a partly filled d or f shell, its levels are less sure, since its structures and spins are r²SCAN's, and a hybrid too can misplace such a shell.", "Only the nearest neighbours are listed, so longer bonds may be left out.", "A shallow level's depth isn't the hybrid's own, since the model takes its mass and permittivity from the study in r²SCAN."], "caution": "Some of these results are doubtful; see the notes after them.", "values": {"host_band_gap_eV": 0.49, "stable_charges": [0, -1], "transition_levels": [{"charges": "0/-1", "above_valence_band_eV": 0.01, "below_conduction_band_eV": 0.48, "kind": "shallow acceptor"}]}, "structure": {"cell": {"a": 6.494, "b": 3.824, "c": 7.089}, "sites": [["Mg", "4c", 0.0311, 0.25, 0.1802], ["Cu", "4c", 0.1253, 0.25, 0.5615], ["P", "4c", 0.2537, 0.25, 0.8785]], "relaxed_in": "r²SCAN", "starting_structure": "a calculated one from the Materials Project"}, "ground_state": {"method": "r²SCAN", "program": "our DFT code", "energy_above_hull_meV_per_atom": 0, "magnetic_order": "none"}, "notes_on_the_results": {"notes": ["VASP then ran HSE06 on two of the defect's structures and on the perfect cell, with the atoms held. Those are the states that were stable in r²SCAN or might become so, and the hybrid hasn't tested any other charge. The valence-band top is the perfect cell's highest level, moved by r²SCAN's step from its k-point to the true top, and the gap of 0.5 eV is HSE06's by our DFT code.", "As the Fermi level rises through the gap, the defect's charge goes from 0 to −1. (0/−1) is shallow: no deeper state of its hole was found, and a hydrogen-like model with a calculated band mass of 0.4 free-electron masses binds it by roughly 0.012 eV. No positive state was found to be stable in the gap.", "Counting from the valence-band top, the study from r²SCAN's energies, in the same gap, has (0/−1) shallow, about 0.012 eV from the valence-band top by a hydrogen-like model.", "At a charge of −1, it has 4 P at 2.35 to 2.84 Å and 6 Cu at 2.78 to 3.20 Å, where Mg had 5 P at 2.58 to 2.75 Å and 6 Cu at 2.77 to 3.14 Å (of which 1 P is now 2.91 Å away), and lies 0.3 Å off the site.", "In HSE06 some of the charge is in a band at a charge of 0, so that state is left out.", "These further numbers aren't settled. A state at a charge of 0 isn't counted, since some of the charge is in a band. If it is counted, then by HSE06's own states, at 0 and −1, (0/−1) lies 0.08 eV inside the valence band. The energy of so spread a hole depends on the cell. At its one k-point, the perfect crystal's highest filled level lies 0.46 eV below the valence-band top, and the hole gains up to 0.19 eV by exchange with itself.", "The remaining notes are on the crystal's structure and ground state.", "In r²SCAN, a gap as narrow as this crystal's is often half the real one, or less."]}, "run_times": {"this_property": ["Our DFT code, r²SCAN single point (12 atoms, 54 k-points): 8 s on 4 vCPUs (AMD EPYC).", "Our DFT code, HSE06 single point with band energies (12 atoms, 108 k-points, bands at 3 k-points): 89 s on 16 vCPUs (AMD EPYC).", "Our DFT code, r²SCAN single point with band energies (12 atoms, 108 k-points, bands at 4 k-points): 9 s on 4 vCPUs (AMD EPYC).", "Our DFT code, r²SCAN DFPT Γ-point phonons, permittivity and Born charges with their ground state (12 atoms, 128 k-points, 432-point k-mesh for the density and further k-points of its own for the field's response): 1.9 min on 16 vCPUs (AMD EPYC).", "pydefect, finite-size charge corrections, 13 runs: 2 to 3 s each on 4 vCPUs (AMD EPYC), summing to 35 s.", "Its runs, timed or not, include those on the perfect crystal, and the semilocal search for the defect's structures."]}}